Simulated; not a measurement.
{"formula": "Cs2TiPo3O12", "space_group": "R-3m", "property": "refractive index and optical absorption", "method": {"name": "r²SCAN by independent particles, moved to HSE06's gap, without excitons, local fields, phonons or spin–orbit coupling", "program": "dft", "known_error": "In our tests on 54 crystals with direct gaps over 1.2 eV, it missed the refractive index measured below the gap by 3% on average, while Abbe numbers were about a quarter too high, and absorption near the edge was often only half the measured."}, "notes": ["The onsets share the error of HSE06's gap. In our tests on 150 semiconductors to which it gave 1 to 4 eV, HSE06 missed the measured gap by 0.3 eV on average, and was up to about 1 eV too narrow in ionic ones.", "The remaining notes are on the crystal's structure and ground state.", "Nearly all the compounds of Po from which the hull is built are copies of like elements' compounds, so a missing competing phase is likelier than usual."], "caution": "Some of these results are doubtful; see the notes after them.", "structure": {"cell": {"a": 7.567, "c": 17.956}, "sites": [["Cs", "6c", 0, 0, 0.3683], ["Ti", "3a", 0, 0, 0], ["Po", "9d", 0.5, 0, 0.5], ["O", "18h", 0.1237, 0.8763, 0.9399], ["O", "18h", 0.1321, 0.8679, 0.1971]], "relaxed_in": "r²SCAN", "starting_structure": "a guess, made by putting other elements into another crystal's structure, with its cell estimated from like compounds, by learned potentials and a fit to DFT's volumes"}, "values": {"refractive_index_at_long_wavelengths": 2.27, "electronic_permittivity": 5.16, "refractive_index_at_589_nm": 2.72, "refractive_index_at_589_nm_by_polarisation": {"across c": 2.64, "along c": 2.87}, "birefringence_at_long_wavelengths": 0.183, "birefringence_at_589_nm": 0.23, "abbe_number": null, "onset_of_direct_absorption_at_1_per_μm_eV": 2.07, "onset_above_band_gap_eV": 0.62, "onset_of_direct_absorption_at_10_per_μm_eV": 2.47, "direct_absorption_at_589_nm_per_μm": 1.7, "efficiency_of_an_ideal_solar_cell_0.5_μm_thick_by_direct_absorption_percent": 14.1}, "ground_state": {"method": "r²SCAN", "program": "dft", "energy_above_hull_meV_per_atom": 62, "magnetic_order": "none"}, "notes_on_the_results": {"notes": ["Every transition is moved up by 0.80 eV, which makes the least direct gap 1.51 eV, as in HSE06. The band gap in HSE06 is 1.46 eV, and without phonons nothing is absorbed between the two.", "The transition across r²SCAN's least direct gap, at Γ, is forbidden or nearly so: its Kane energy 2|p|²/m is under 0.01 eV. The first transition at that point whose mean Kane energy is 1 eV or more lies 0.58 eV higher.", "Direct absorption that is under 1 per μm, but can still matter in a thick piece, begins at the least direct gap of 1.51 eV.", "Some polarisation reaches 1 per μm at 2.05 eV, and at 2.25 eV all of them do, a spread of 0.20 eV. By axis, it is first reached at 2.05 eV across c and 2.25 eV along c.", "Up to 9 eV, the mean ε₂, smoothed by 0.1 eV, has peaks of 5.0 at 2.7 eV, 4.1 at 3.8 eV, 3.5 at 5.6 eV and 2.8 at 6.6 eV.", "Light of 589 nm lies above the direct gap, so the index there is the real part of a complex one, which we haven't tested and which can change fast with the wavelength. The mean index rises by 0.4561 from 656 to 486 nm, for an Abbe number of 3.8, which doesn't count, since the crystal absorbs at or near those wavelengths.", "Sunlight (AM1.5G) offers 30.6 mA/cm² above the band gap of 1.46 eV, of which a film 500 nm thick on a mirror, with no reflection at its front, absorbs 13.5 by direct transitions. With only the radiative loss of a perfect absorber with that gap, a film's efficiency would be 14.1%. That is as uncertain as the absorption near the edge.", "The shift exceeds the gap that it corrects, so the strength of the absorption near the edge is uncertain. If p, d or f levels of Po form a band edge, spin–orbit coupling mixes them, which can brighten a weak or forbidden transition, though not one that parity forbids, and can shrink the spread between polarisations.", "The remaining notes are on the crystal's structure and ground state.", "Spin–orbit coupling narrows the gap in r²SCAN little, if at all. In our tests on such compounds of Pb, Bi or Po, that gap was typically 20 to 30% narrower than HSE06's, which may itself be too wide."]}, "run_times": {"this_property": ["HSE06 single point with band energies (18 atoms, 4×4×4 k-mesh, bands at 1 k-point): 23 s on 16 vCPUs (AMD EPYC).", "r²SCAN single point with independent-particle optics, 2 runs (18 atoms, 5×5×5 k-mesh): 41 s (1 k-point for the optics, 30 empty bands) and 12 min (66 empty bands, k·p interpolation between the k-points) on 4 vCPUs (Intel Xeon).", "Together these used 55 vCPU-minutes."]}}